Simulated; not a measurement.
{"formula": "SrMn3Cr4O12", "space_group": "Im-3", "property": "magnetic moments under pressure", "method": {"name": "r²SCAN+U (U = 1.7 eV on Mn and 1 eV on Cr), from cells of slightly less and more volume with the shape and atoms relaxed, at 0 K", "program": "dft", "known_error": "In our tests of r²SCAN on three strongly magnetic metals, the net moment's fall with pressure was within 12% of the measured one in two of them, but three times too small in YFe₂, and in 29 crystals whose d ln m/d ln V was 1 or more, another meta-GGA found no magnetic order in half, and typically differed by a factor of two in the rest."}, "notes": ["The remaining notes are on the crystal's structure and ground state.", "r²SCAN+U can choose the wrong magnetic order, or give one to a crystal that really has none."], "caution": "The crystal's structure or ground state is in some doubt; see the notes after the results.", "structure": {"cell": {"a": 7.377}, "sites": [["Sr", "2a", 0, 0, 0], ["Mn", "6b", 0, 0.5, 0.5], ["Cr", "8c", 0.25, 0.25, 0.25], ["O", "24g", 0, 0.1802, 0.3115]], "relaxed_in": "r²SCAN+U (U = 1.7 eV on Mn and 1 eV on Cr)", "starting_structure": "a calculated one from the Alexandria database"}, "values": {"log_moment_slope_with_log_volume": 0.25, "hydrostatic_bulk_modulus_GPa": 217}, "ground_state": {"method": "r²SCAN+U", "program": "dft", "energy_above_hull_meV_per_atom": 3, "magnetic_order": "ferromagnetic", "kind_of_order_is_decided_in_this_method": false}, "notes_on_the_results": {"notes": ["With 2% less and more volume (steps of 0.02 in ln V), and the shape and atoms relaxed, in the same magnetic order, the pressure changes by +4.53 and −4.13 GPa, which is a bulk modulus of 217 GPa.", "The integral of the spin density's size, which is 1.21 μB per atom, changes by −0.48% when squeezed and by +0.52% when stretched, so d ln m/d ln V is 0.25. The net moment doesn't change.", "The remaining notes are on the crystal's structure and ground state.", "The ground state's Fermi level lies about 0.2 eV below a gap of about 1.4 eV, with 1 hole between them for every 20 atoms.", "The crystal comes out as a metal with its U, which suits insulators: a U favours moments, and an order of charges or orbitals that would open a gap can be missed."]}, "run_times": {"this_property": ["r²SCAN+U relaxation in a fixed cell, 3 runs (20 atoms, 8×8×8 k-mesh, spin-polarised, 3 steps): 16 to 26 s each on 16 vCPUs, summing to 67 s."]}}